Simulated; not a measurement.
{"material": "amorphous Hf₀.₈Y₀.₂O₁.₉ on Si", "family": "amorphous insulators on silicon, germanium and other cubic channels", "design": {"channel": "Si", "host": "Hf", "guest": "Y", "share": 0.2, "nitrogen": 0}, "what": "one cell of amorphous Hf₀.₈Y₀.₂O₁.₉", "formula": "Hf24Y6O57", "method": "Quenched from the melt with the learned potential PET-MAD, which also gave the vibrations, and relaxed with its cell in r²SCAN (our DFT code). The gap with vibrations is from one snapshot, so its difference from the gap at rest is noisy. A gap is at Γ. It passes over one filled level for every 20 anions, and up to as many empty ones that are spread over fewer than ten atoms. The optical permittivity is from r²SCAN in VASP.", "check_against_measurements": {"summary": "This method failed its check, against internal photoemission from one group on 12 channels and photoemission from seven groups on silicon. Between channels, a change in the insulator's conduction edge over the channel's valence edge was 0.68 eV off (root mean square), where 0.5 was allowed and predicting no change gives 0.70. A change of insulator was 0.69 eV off for electrons, against 0.64, and 0.87 for holes, against 0.92. Without silica, both were about twice as far off as predicting no change. Against internal photoemission, the conduction edges of insulators other than silica lay 0.5 eV too low on silicon, on average, and 0.5 eV too high on germanium. Barriers for holes were 0.7 eV too high on average, and Al₂O₃'s and HfO₂'s on silicon 0.9 to 2.3 eV too high. Nine of the alloy channels weren't compared, SiGe among them. The channel's gap, which the barrier for electrons subtracts, is unchecked, as are the density, the permittivity and the bonds.", "properties": {}}, "caveats": ["By our own rule, a cell is partly crystallised if its cations' strongest Bragg peak is over half a perfect crystal's. Glassy ones have 0.15 to 0.4 of it, and some lie between.", "The hybrid's gaps of these glasses can miss those of real films by about 2 eV either way. Silica's is 9.9 eV against a measured 8.9 (Afanas'ev and Stesmans, 2000)."], "quench_ps": 13.8, "partly_crystallised": false, "density_g_cm3": 8.295, "optical_permittivity_zz": 3.958, "gap_ev": {"r2scan": 4.58, "hse06": 5.647, "dielectric_dependent_pbe0": 6.424, "dielectric_dependent_pbe0_with_vibrations": 6.118}, "cations": {"Hf": {"anions_around": 6.208, "median_bond_angstrom": 2.095}, "Y": {"anions_around": 6.667, "median_bond_angstrom": 2.279}}, "largest_force_left_ev_angstrom": 0.057, "structure_from_learned_potential": {"lattice_angstrom": [[10.487, 0.0, 0.0], [0.0, 10.487, 0.0], [0.0, 0.0, 10.487]], "sites_fractional": [["Hf", 0.6741, 0.9638, 0.1651], ["O", 0.1043, 0.8432, 0.4493], ["Hf", 0.6564, 0.0498, 0.7725], ["Hf", 0.4328, 0.3592, 0.469], ["O", 0.9713, 0.3926, 0.8848], ["Hf", 0.4495, 0.0811, 0.9746], ["Y", 0.7495, 0.1221, 0.4215], ["O", 0.8036, 0.7479, 0.957], ["O", 0.2851, 0.2094, 0.2026], ["Hf", 0.3516, 0.3639, 0.0834], ["Y", 0.5943, 0.7544, 0.911], ["O", 0.1746, 0.012, 0.2665], ["Hf", 0.0209, 0.8843, 0.2629], ["O", 0.5746, 0.1969, 0.8621], ["O", 0.6033, 0.565, 0.823], ["O", 0.4436, 0.4093, 0.2775], ["O", 0.7449, 0.6955, 0.5149], ["O", 0.6188, 0.9732, 0.9655], ["O", 0.9076, 0.166, 0.5716], ["Hf", 0.9397, 0.3547, 0.0776], ["O", 0.4285, 0.1658, 0.4265], ["Hf", 0.4958, 0.6037, 0.2098], ["O", 0.022, 0.1616, 0.0731], ["O", 0.1216, 0.6399, 0.5991], ["O", 0.9269, 0.7312, 0.3276], ["Y", 0.4155, 0.5675, 0.7274], ["Hf", 0.2476, 0.3076, 0.7786], ["O", 0.3814, 0.7279, 0.8865], ["O", 0.4735, 0.9894, 0.1565], ["O", 0.2817, 0.9692, 0.9919], ["O", 0.4459, 0.014, 0.7778], ["Hf", 0.3921, 0.0636, 0.5981], ["O", 0.8463, 0.0698, 0.8138], ["O", 0.9279, 0.8934, 0.6193], ["Y", 0.8033, 0.6801, 0.1637], ["Hf", 0.8805, 0.8437, 0.8155], ["O", 0.281, 0.2071, 0.9459], ["Hf", 0.2764, 0.7217, 0.4764], ["O", 0.6009, 0.7491, 0.1312], ["O", 0.9459, 0.5387, 0.1286], ["O", 0.6102, 0.0473, 0.5836], ["O", 0.6683, 0.9325, 0.3534], ["O", 0.9166, 0.6756, 0.7301], ["O", 0.8586, 0.8988, 0.1566], ["O", 0.9304, 0.5161, 0.4942], ["Hf", 0.3601, 0.0492, 0.2915], ["Hf", 0.9139, 0.2504, 0.7434], ["O", 0.1568, 0.2822, 0.4221], ["Y", 0.5871, 0.8259, 0.5164], ["O", 0.1438, 0.7815, 0.1449], ["O", 0.6483, 0.3074, 0.4005], ["O", 0.0678, 0.375, 0.665], ["O", 0.4134, 0.389, 0.8806], ["O", 0.3229, 0.5708, 0.1139], ["O", 0.5447, 0.4669, 0.0695], ["O", 0.4999, 0.2335, 0.0927], ["Hf", 0.1328, 0.581, 0.1604], ["O", 0.0956, 0.1725, 0.7916], ["O", 0.964, 0.0523, 0.36], ["Hf", 0.2208, 0.7857, 0.9609], ["O", 0.7064, 0.1439, 0.212], ["O", 0.1033, 0.6345, 0.9461], ["O", 0.3628, 0.258, 0.6392], ["Y", 0.7252, 0.4888, 0.4872], ["O", 0.2303, 0.4948, 0.7897], ["O", 0.4284, 0.6927, 0.3605], ["O", 0.7515, 0.3494, 0.0408], ["O", 0.1606, 0.5894, 0.3468], ["Hf", 0.6317, 0.3314, 0.2019], ["Hf", 0.0958, 0.1998, 0.2633], ["O", 0.4063, 0.7404, 0.6122], ["O", 0.066, 0.8954, 0.886], ["Hf", 0.6157, 0.3867, 0.8921], ["Hf", 0.1256, 0.0741, 0.9454], ["Hf", 0.0397, 0.0211, 0.5404], ["O", 0.5419, 0.4637, 0.5785], ["Hf", 0.9447, 0.7137, 0.5247], ["O", 0.3042, 0.4963, 0.5239], ["O", 0.9323, 0.3043, 0.2618], ["O", 0.6757, 0.5319, 0.274], ["O", 0.7489, 0.3374, 0.7443], ["Hf", 0.0465, 0.544, 0.7864], ["O", 0.2081, 0.0379, 0.6133], ["O", 0.1474, 0.3887, 0.1174], ["O", 0.3773, 0.9257, 0.4492], ["Hf", 0.1137, 0.4541, 0.4888], ["O", 0.6904, 0.8565, 0.7469]]}, "structure_after_r2scan": {"lattice_angstrom": [[10.412, -0.299, -0.287], [-0.299, 10.689, 0.015], [-0.287, 0.015, 10.322]], "sites_fractional": [["Hf", 0.6771, 0.9548, 0.1718], ["O", 0.1046, 0.8401, 0.4574], ["Hf", 0.6639, 0.0501, 0.7828], ["Hf", 0.393, 0.3457, 0.4627], ["O", 0.9679, 0.394, 0.8862], ["Hf", 0.4605, 0.0781, 0.9713], ["Y", 0.7486, 0.1263, 0.4231], ["O", 0.7991, 0.731, 0.9618], ["O", 0.2638, 0.2185, 0.2025], ["Hf", 0.332, 0.3613, 0.0887], ["Y", 0.5862, 0.7598, 0.9148], ["O", 0.1738, 0.0152, 0.2547], ["Hf", 0.0258, 0.8845, 0.273], ["O", 0.5933, 0.1985, 0.8821], ["O", 0.5948, 0.5793, 0.8197], ["O", 0.4327, 0.4068, 0.2759], ["O", 0.7508, 0.6884, 0.5186], ["O", 0.6251, 0.9705, 0.9671], ["O", 0.9063, 0.1694, 0.5703], ["Hf", 0.9378, 0.3574, 0.0823], ["O", 0.4393, 0.1631, 0.4127], ["Hf", 0.4953, 0.598, 0.2204], ["O", 0.0217, 0.1745, 0.0692], ["O", 0.1313, 0.6312, 0.6108], ["O", 0.9317, 0.723, 0.3289], ["Y", 0.4006, 0.5738, 0.7236], ["Hf", 0.2512, 0.312, 0.7476], ["O", 0.3688, 0.7497, 0.8943], ["O", 0.474, 0.97, 0.1479], ["O", 0.2732, 0.9987, 0.9921], ["O", 0.4551, 0.0161, 0.7779], ["Hf", 0.401, 0.0503, 0.5869], ["O", 0.8473, 0.1101, 0.8267], ["O", 0.931, 0.8856, 0.629], ["Y", 0.802, 0.6665, 0.1664], ["Hf", 0.8833, 0.8146, 0.8201], ["O", 0.2733, 0.2317, 0.9318], ["Hf", 0.2876, 0.7565, 0.4604], ["O", 0.6014, 0.7406, 0.1326], ["O", 0.9512, 0.5381, 0.137], ["O", 0.6147, 0.042, 0.5877], ["O", 0.6802, 0.9293, 0.3621], ["O", 0.9223, 0.66, 0.7338], ["O", 0.8598, 0.8948, 0.1625], ["O", 0.9274, 0.5162, 0.4911], ["Hf", 0.364, 0.0647, 0.261], ["Hf", 0.9049, 0.2679, 0.7352], ["O", 0.1745, 0.3017, 0.4146], ["Y", 0.605, 0.8187, 0.5205], ["O", 0.1588, 0.7869, 0.1616], ["O", 0.669, 0.306, 0.3918], ["O", 0.0631, 0.3806, 0.6673], ["O", 0.4392, 0.377, 0.7958], ["O", 0.3261, 0.5732, 0.1157], ["O", 0.5202, 0.4394, 0.0509], ["O", 0.4716, 0.2105, 0.1189], ["Hf", 0.1405, 0.5895, 0.162], ["O", 0.0942, 0.1588, 0.7541], ["O", 0.9797, 0.0483, 0.3787], ["Hf", 0.2184, 0.8099, 0.973], ["O", 0.7015, 0.1372, 0.2062], ["O", 0.1031, 0.6523, 0.9529], ["O", 0.3544, 0.2239, 0.6198], ["Y", 0.715, 0.4773, 0.5063], ["O", 0.239, 0.4831, 0.8377], ["O", 0.4445, 0.6989, 0.3648], ["O", 0.7464, 0.3626, 0.0452], ["O", 0.1839, 0.5934, 0.3585], ["Hf", 0.6267, 0.3251, 0.1971], ["Hf", 0.0854, 0.1915, 0.2727], ["O", 0.411, 0.7546, 0.61], ["O", 0.0555, 0.9064, 0.8951], ["Hf", 0.6133, 0.3959, 0.8725], ["Hf", 0.1163, 0.0939, 0.9349], ["Hf", 0.041, 0.0267, 0.5738], ["O", 0.5149, 0.4723, 0.5436], ["Hf", 0.9508, 0.7083, 0.5277], ["O", 0.2824, 0.4463, 0.5848], ["O", 0.9342, 0.298, 0.267], ["O", 0.6703, 0.5228, 0.2665], ["O", 0.7434, 0.3598, 0.7124], ["Hf", 0.0631, 0.5413, 0.7957], ["O", 0.2214, 0.0006, 0.6176], ["O", 0.1429, 0.4033, 0.1169], ["O", 0.3729, 0.9291, 0.4207], ["Hf", 0.1071, 0.4624, 0.4879], ["O", 0.7002, 0.8603, 0.7542]]}, "run_times": ["r²SCAN and HSE06 on the channel's crystal in our DFT code (8 atoms): 26 s on 16 vCPUs (Intel Xeon).", "melt, quench and vibrations of the glass with PET-MAD, 6 runs (87 atoms): 1,227 to 1,283 s each on 4 vCPUs (AMD EPYC).", "r²SCAN relaxation of the glass in our DFT code, 6 runs (87 atoms): 89 to 566 s each on 16 vCPUs (AMD EPYC, Intel Xeon).", "levels of the glass in our DFT code, once with HSE06 and twice with dielectric-dependent PBE0, 6 runs (87 atoms): 328 to 394 s each on 16 vCPUs (AMD EPYC).", "melt and quench of the insulator on the channel with PET-MAD, 10 runs (220 atoms): 1,067 to 1,409 s each on 16 vCPUs (AMD EPYC).", "r²SCAN relaxation of the stack in our DFT code, 10 runs (220 atoms): 139 to 474 s each on 16 vCPUs (AMD EPYC, Intel Xeon)."]}